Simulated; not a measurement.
{"formula": "BaAu6Al", "space_group": "R-3m", "property": "plasma frequency and Fermi velocity", "method": {"name": "r²SCAN", "program": "The DFT code and BoltzTraP2 26.3.1", "known_error": "In our tests on 28 metals, its plasma frequencies missed the measured ones by 13% in the median and were mostly too high, most of all in the magnets Fe and FeSn, at 1.7 and 2.6 times the measured."}, "notes": ["BoltzTraP2 interpolated the bands from 396 irreducible k-points. The sums over the Fermi surface are at 300 K, without spin–orbit coupling. The plasma frequency is Drude's, unscreened. All electrons are taken to have one mean free path λ, which isn't calculated. Correlations that make electrons heavier are left out."], "values": {"plasma_frequency_eV": 4.37, "rms_fermi_velocity_1e5_m_per_s": 8.67, "resistivity_times_mean_free_path_1e-16_ohm_m2": 23.7, "lowest_plasma_frequency_eV": 2.27, "highest_plasma_frequency_eV": 5.1, "resistivity_times_mean_free_path_along_best_axis_1e-16_ohm_m2": 17.5, "resistivity_times_mean_free_path_along_worst_axis_1e-16_ohm_m2": 81.2}, "structure": {"cell": {"a": 6.891, "c": 13.143}, "sites": [["Ba", "3a", 0, 0, 0], ["Au", "18h", 0.1341, 0.8659, 0.2312], ["Al", "3b", 0, 0, 0.5]], "relaxed_in": "r²SCAN", "starting_structure": "a calculated one from the Alexandria database"}, "ground_state": {"method": "r²SCAN", "program": "dft", "energy_above_hull_meV_per_atom": 51, "magnetic_order": "none"}, "notes_on_the_results": {"notes": ["The plasma frequency is 5.10 eV in the ab plane and 2.27 along c, with a root mean square of 4.37. On their own k-mesh, these sums have 0.22 states per eV and atom at the Fermi level.", "The resistivity times λ is 17.5 × 10⁻¹⁶ Ω m² in the ab plane and 81.2 along c, with a harmonic mean of 23.7."]}, "run_times": {"this_property": ["r²SCAN single point with band energies (8 atoms, 7×7×7 k-mesh, bands at 58 k-points): 19 s on 4 vCPUs (AMD EPYC).", "r²SCAN single point with band energies, 4 runs (8 atoms, 7×7×7 k-mesh): from 12 s (bands at 146 k-points) to 19 s (bands at 320 k-points) on 16 vCPUs (AMD EPYC), summing to 60 s.", "BoltzTraP2, band interpolation and Boltzmann transport, 3 runs (8 atoms): from 9 s (3 bands, 58 irreducible k-points) to 12 s (4 bands, 396 irreducible k-points) on 4 vCPUs (AMD EPYC), summing to 32 s.", "Together these used 19 vCPU-minutes."]}}